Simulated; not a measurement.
{"formula": "La3Al2MoO9", "space_group": "P-3m1", "property": "altermagnetism and spin splitting", "method": {"name": "r²SCAN+U (U = 2.7 eV on Mo)", "program": "dft", "known_error": "Its classing of a given order agreed with a second analysis for all 137 antiferromagnets in our tests, so it is as sure as the calculated order and structure."}, "notes": ["These values belong to the calculated collinear order, which may well not be the real one, and another order would have others.", "The remaining notes are on the crystal's structure and ground state.", "The gap in r²SCAN+U may be too narrow, but a U on Mo or W can also open a gap in a crystal that is really a metal.", "r²SCAN+U can choose the wrong magnetic order, or give one to a crystal that really has none."], "caution": "The crystal's structure or ground state is in some doubt; see the notes after the results.", "structure": {"cell": {"a": 5.455, "c": 6.795}, "sites": [["La", "1a", 0, 0, 0], ["La", "2d", "1/3", "2/3", 0.3219], ["Al", "2d", "1/3", "2/3", 0.8408], ["Mo", "1b", 0, 0, 0.5], ["O", "3e", 0.5, 0, 0], ["O", "6i", 0.1729, 0.8271, 0.683]], "relaxed_in": "r²SCAN+U (U = 2.7 eV on Mo)", "starting_structure": "a calculated one from the Alexandria database"}, "values": {"is_altermagnet": false, "largest_spin_moment_within_a_sphere_μB": 1.56}, "ground_state": {"method": "r²SCAN+U", "program": "dft", "energy_above_hull_meV_per_atom": 73, "magnetic_order": "antiferromagnetic"}, "notes_on_the_results": {"notes": ["In the calculated order, spins are opposed in 2/3 of the Mo–Mo pairs at 5.45 Å and in all at 6.80 Å. The real crystal's pattern can be another.", "It isn't an altermagnet, since a translation takes one spin's atoms to the other's, which makes the two spins' bands the same at every k-point. None of the orders that were searched is one.", "The remaining notes are on the crystal's structure and ground state.", "A non-collinear magnetic order, of which none was calculated, is likely to be lower."]}}